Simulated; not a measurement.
{"formula": "HfCu4ZnAl2", "space_group": "R-3m", "property": "electric field gradients and quadrupole couplings", "method": {"name": "r²SCAN", "program": "dft", "known_error": "In our tests on 74 crystals, 83 quadrupole couplings of various elements lay typically 10% from the measured ones, and within 25% four times in five, though small ones can be far off."}, "notes": ["The gradients are for atoms at rest. Vzz is the tensor's principal value of largest size. A coupling is the size of eQVzz/h, for the isotope's tabulated quadrupole moment Q (Stone, IAEA, INDC(NDS)-0833, 2021). A site's number counts its element's sites in the structure's order.", "Spin–orbit coupling is left out, which can move the gradients at and beside Hf. In our tests it moved some heavy elements' by next to nothing, and Bi's in Bi₂Se₃ by over half."], "caution": "Some of these results are doubtful; see the notes after them.", "structure": {"cell": {"a": 4.147, "c": 22.357}, "sites": [["Hf", "3a", 0, 0, 0], ["Cu", "6c", 0, 0, 0.1275], ["Cu", "6c", 0, 0, 0.3907], ["Zn", "3b", 0, 0, 0.5], ["Al", "6c", 0, 0, 0.2495]], "relaxed_in": "r²SCAN", "starting_structure": "a calculated one from the Alexandria database"}, "values": {"sites": {"Hf": {"Vzz_1e21_V_per_m2": -12.3, "asymmetry": 0.0, "isotope": "177Hf", "quadrupole_coupling_size_MHz": 1000, "highest_NQR_line_MHz": 214}, "Cu1": {"Vzz_1e21_V_per_m2": -1.57, "asymmetry": 0.0, "Vzz_axis": "along c (along its bonds to Al and Hf)", "isotope": "63Cu", "quadrupole_coupling_size_MHz": 8.36, "highest_NQR_line_MHz": 4.18}, "Cu2": {"Vzz_1e21_V_per_m2": 2.06, "asymmetry": 0.0, "Vzz_axis": "along c (towards a neighbouring Zn)", "isotope": "63Cu", "quadrupole_coupling_size_MHz": 11.0, "highest_NQR_line_MHz": 5.48}, "Zn": {"Vzz_1e21_V_per_m2": 0.65, "asymmetry": 0.0, "isotope": "67Zn", "quadrupole_coupling_size_MHz": 1.91, "highest_NQR_line_MHz": 0.572}, "Al": {"Vzz_1e21_V_per_m2": 1.74, "asymmetry": 0.0, "isotope": "27Al", "quadrupole_coupling_size_MHz": 6.17, "highest_NQR_line_MHz": 1.85}}}, "ground_state": {"method": "r²SCAN", "program": "dft", "energy_above_hull_meV_per_atom": 76, "magnetic_order": "none"}, "notes_on_the_results": {"notes": ["By Löwdin's projections, Cu1's d orbitals hold 9.75 electrons, and dxy + dx²−y² − (dxz + dyz)/2 − dz² is +0.02, with z along the axis of Vzz; Cu2's d orbitals hold 9.69 electrons, and dxy + dx²−y² − (dxz + dyz)/2 − dz² is −0.04, with z along the axis of Vzz. These counts move charge from anions to cations, so they compare only between sites with like neighbours, and to about 0.03 electron. A positive imbalance makes Vzz more positive, but uneven p orbitals, which aren't counted, often outweigh it.", "At Hf, Zn and Al, a coarser mesh of k-points may change the gradient by up to a quarter, or by 0.04 × 10²¹ V/m² where it is small."]}, "run_times": {"this_property": ["r²SCAN single point with electric field gradients, 2 runs (8 atoms): 13 s (2,025 k-points) and 22 s (4,000 k-points) on 16 vCPUs (AMD EPYC).", "r²SCAN single point (8 atoms, 864 k-points): 32 s on 4 vCPUs (AMD EPYC).", "Together these used 11 vCPU-minutes."]}}